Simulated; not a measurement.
{"formula": "RbNaZn2F6", "space_group": "P4/mmm", "property": "effective masses", "method": {"name": "r²SCAN without spin–orbit coupling or phonons, as the bare bands' conductivity masses, averaged over each edge's carriers at 300 K", "program": "The DFT code and BoltzTraP2 26.3.1", "known_error": "In our tests against HSE06 with spin–orbit coupling, r²SCAN's mean masses were 8% off for the electrons of 12 semiconductors and 13% off for the holes of nine, which were mostly too light."}, "notes": ["A carrier's mass is the harmonic mean over directions.", "The distance to the next band is the least at one k-point, among the states within 0.1 eV of the edge.", "The remaining notes are on the crystal's structure and ground state.", "The gap of a halide in r²SCAN is typically 25 to 35% too narrow, by our tests."], "values": {"electron_mass_mₑ": 0.46, "electron_density_of_states_mass_mₑ": 0.46, "effective_density_of_conduction_states_at_300_K_per_cm3": 7.8e+18, "conduction_bottom_at": "Γ", "distance_to_the_next_conduction_band_eV": 2.56, "hole_mass_mₑ": 1.3, "hole_masses_by_direction_mₑ": {"in the ab plane": 1.7, "along c": 0.92}, "hole_density_of_states_mass_mₑ": 5.4, "effective_density_of_valence_states_at_300_K_per_cm3": 3.1e+20, "valence_top_at": "M", "distance_to_the_next_valence_band_eV": 0.0}, "structure": {"cell": {"a": 4.045, "c": 8.07}, "sites": [["Rb", "1a", 0, 0, 0], ["Na", "1b", 0, 0, 0.5], ["Zn", "2h", 0.5, 0.5, 0.2551], ["F", "1c", 0.5, 0.5, 0], ["F", "1d", 0.5, 0.5, 0.5], ["F", "4i", 0, 0.5, 0.2634]], "relaxed_in": "r²SCAN", "starting_structure": "a calculated one, made by putting other elements into a structure from the Materials Project or the Crystallography Open Database and relaxing it with the learned potential PET-OMat"}, "ground_state": {"method": "r²SCAN", "program": "dft", "energy_above_hull_meV_per_atom": 38, "magnetic_order": "none"}, "run_times": {"this_property": ["r²SCAN single point with band energies, 2 runs (10 atoms, 64 k-points): 6 s (bands at 50 k-points) and 8 s (bands at 57 k-points) on 4 vCPUs.", "r²SCAN single point with band energies, 4 runs (10 atoms, 64 k-points): from 5 s (bands at 244 k-points) to 9 s (bands at 195 k-points) on 16 vCPUs, summing to 27 s.", "BoltzTraP2, band interpolation and Boltzmann transport (10 atoms, 4 bands, 506 irreducible k-points): 15 s on 4 vCPUs (AMD EPYC).", "Together these used 9.1 vCPU-minutes."]}}